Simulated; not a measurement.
{"formula": "CaIr4B4", "space_group": "P4_2/n", "property": "optical response and colour of a metal", "method": {"name": "r²SCAN", "program": "dft", "known_error": "In our tests on 21 metals, its reflectance near 633 nm missed the measured one by 4 percentage points in the median, but by 19 to 28 in copper, TiN and AuAl₂, and in an earlier test by 38 in VN."}, "notes": ["The spectrum is that of independent particles, without local fields or spin–orbit coupling. The free electrons' damping isn't calculated, but taken as 0.1 eV. The transitions between bands are smeared by 0.1 eV, and their lifetimes, which would smooth peaks and dips, are left out.", "A reflectance is a flat surface's at normal incidence, and the colour is that of its mirror reflection in daylight. They and ε are means over polarisations. The film is free-standing and has that mean ε, and the sunlight is AM1.5G. The sphere is far smaller than the wavelength, and a value for a range is a mean over photon energy.", "The lowest plasmon is taken as the first energy at which ε₁ rises through zero with an ε₂ under 2, or under 5 if that zero is sharp. The strongest peak of energy loss can lie far higher. Over 8 eV ε₁ often grazes zero, so the plasmon can be many eV wide, and another zero could have counted. Its energy hasn't been tested against measurement."], "structure": {"origin_choice": 2, "cell": {"a": 7.592, "c": 3.968}, "sites": [["Ca", "2a", 0.25, 0.25, 0.25], ["Ir", "8g", 0.0957, 0.6381, 0.1412], ["B", "8g", 0.0282, 0.9069, 0.1408]], "relaxed_in": "r²SCAN", "starting_structure": "a calculated one from the Alexandria database"}, "values": {"unscreened_plasma_energy_of_free_electrons_eV": 3.06, "least_unscreened_plasma_energy_over_polarisations_eV": 1.73, "polarisation_of_plasmon_and_onset": "along c", "lowest_plasmon_eV": 21.57, "interband_onset_eV": null, "reflectance_percent": {"450 nm": 44, "550 nm": 46, "633 nm": 44, "650 nm": 44}, "permittivity_at_633_nm": {"ε1": 12, "ε2": 15}, "interband_ε2": {"0.5 eV": 15, "0.75 eV": 10, "1 eV": 17, "1.25 eV": 19, "1.5 eV": 16, "2 eV": 15, "3 eV": 16, "5 eV": 9.6}, "colour_CIELAB": {"L*": 74, "a*": -2, "b*": 2, "C*": 3}, "sunlight_absorbed_by_an_opaque_piece_percent": 52, "daylight_through_a_10_nm_film_percent": 25, "width_of_hyperbolic_range_eV": 0.1, "absorption_of_a_small_sphere_in_water_um2_per_um3": {"400 to 700 nm": 11, "700 to 1350 nm": 4.7}, "mean_interband_ε2_from_800_to_2500_nm": 15}, "ground_state": {"method": "r²SCAN", "program": "dft", "energy_above_hull_meV_per_atom": 0, "magnetic_order": "none"}, "notes_on_the_results": {"notes": ["The free electrons' plasma energy is 3.06 eV (1.7 across c and 4.7 along c). The plasmon is given for light polarised along c, where the crystal conducts best. That polarisation's ε₁ first rises through zero at 0.90 eV, but with an ε₂ of 24 that is too damped to count as a plasmon. The lowest zero that is sharp, or has little loss, is the plasmon at 21.57 eV.", "Up to 8 eV, the mean ε₂ of the transitions between bands has local peaks of 19 at 1.2 eV and 18 at 2.4 eV. For light polarised along c, the ε₂ of the transitions between bands is already over 1 at 0.3 eV, the lowest energy that is looked at, so no onset is given. A clear window, in which it stays under 1 just above the plasmon, is looked for only where the plasmon lies under 5 eV.", "At 633 nm, depending on the polarisation, it reflects 46% across c and 42% along c, a contrast of 4 points.", "The absorption of a small sphere of it in water has no strong, clear peak between 0.5 and 5 eV, but rises to 48 μm² per μm³ by 5 eV. The sphere's plasmon needs ε₁ near −3.5 and a small ε₂.", "From 0.62 eV to 0.72 eV the crystal is hyperbolic: ε₁ is negative for one polarisation and positive for another, and in both larger in size than ε₂. The loss matters least at 0.68 eV, where ε is 14 + 9.7i across c and −27 + 18i along c. Its lower end is set by the positive ε₁, and just beyond it ε is 10 + 11i across c. Its upper end is set by the negative ε₁, and just beyond it ε is −18 + 18i along c."]}, "run_times": {"this_property": ["r²SCAN single point with independent-particle optics (18 atoms, 252 k-points, 63-point k-mesh for the optics, 215 bands, k·p interpolation between the k-points): 32 s on 16 vCPUs (AMD EPYC)."]}}